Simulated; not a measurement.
{"formula": "AgTi4Te8", "space_group": "F-43m", "property": "magnetic moments under pressure", "method": {"name": "r²SCAN+rVV10, from cells of slightly less and more volume with the shape and atoms relaxed, at 0 K", "program": "dft", "known_error": "In our tests of r²SCAN on three strongly magnetic metals, the net moment's fall with pressure was within 12% of the measured one in two of them, but three times too small in YFe₂, and in 29 crystals whose d ln m/d ln V was 1 or more, another meta-GGA found no magnetic order in half, and typically differed by a factor of two in the rest."}, "notes": ["The values leave out spin–orbit coupling."], "caution": "Some of these results are doubtful; see the notes after them.", "values": {"log_moment_slope_with_log_volume": 0.28, "hydrostatic_bulk_modulus_GPa": 45.1}, "structure": {"cell": {"a": 11.342}, "sites": [["Ag", "4a", 0, 0, 0], ["Ti", "16e", 0.3836, 0.3836, 0.3836], ["Te", "16e", 0.1359, 0.1359, 0.1359], ["Te", "16e", 0.6261, 0.6261, 0.6261]], "relaxed_in": "r²SCAN+rVV10", "starting_structure": "a calculated one from the Alexandria database"}, "ground_state": {"method": "r²SCAN+rVV10", "program": "dft", "energy_above_hull_meV_per_atom": 61, "magnetic_order": "antiferromagnetic"}, "notes_on_the_results": {"notes": ["With 2% less and more volume (steps of 0.02 in ln V), and the shape and atoms relaxed, in the same magnetic order, the pressure changes by +0.94 and −0.86 GPa, which is a bulk modulus of 45.1 GPa.", "The integral of the spin density's size, which is 0.15 μB per atom, changes by −0.41% when squeezed and by +0.72% when stretched, so d ln m/d ln V is 0.28.", "Its elastic constants didn't settle whether the structure is mechanically stable, and these results are for it with its symmetry kept.", "The remaining notes are on the crystal's structure and ground state.", "DFT often gives a metal weak moments that the real one lacks, so this one's may not be real.", "In its magnetic order, a distortion shifts atoms by up to 0.07 Å, which is averaged out in the structure that is given.", "Spin–orbit coupling takes the ground state's density of states at the Fermi level from 0.25 to 0.30 per eV per atom."]}, "run_times": {"this_property": ["r²SCAN+rVV10 relaxation in a fixed cell, 7 runs (26 atoms, 108 k-points, spin-polarised): from 32 s (1 step) to 2.6 min (5 steps) on 16 vCPUs, summing to 11 min."]}}